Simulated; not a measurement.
{"formula": "Li3P", "space_group": "P6_3/mmc", "property": "point defect", "of": {"defect": "interstitial P"}, "method": {"name": "r²SCAN supercell at one k-point, searched from several starting structures in PBEsol, corrected for its size, and set against HSE06's band edges", "program": "VASP 6.6.1, with our DFT code for the band edges and the permittivity, and pydefect 0.10.1 for the correction", "known_error": "This sort of defect wasn't checked systematically, but donors' levels deeper than 0.1 eV were 0.4 eV from measured ones on average, and anion vacancies' 0.6 eV, and localised holes were up to 0.8 eV too deep; formation energies were 0.5 eV off for Schottky and Frenkel pairs, nearly all in halides, and a like calculation of neutral oxygen vacancies was 0.8 eV off."}, "notes": ["Aligned by the mean electrostatic potential, HSE06's valence-band top lies 0.32 eV below r²SCAN's, and its conduction-band bottom 0.13 eV below r²SCAN's, whose gap is 1.11 eV with the supercell's settings. Unless it is said below, a deep level stays put while those edges move, so its depth changes by that edge's shift."], "caution": "Some of these results are doubtful; see the notes after them.", "structure": {"cell": {"a": 4.229, "c": 7.557}, "sites": [["Li", "2b", 0, 0, 0.25], ["Li", "4f", "1/3", "2/3", 0.5843], ["P", "2c", "1/3", "2/3", 0.25]], "relaxed_in": "r²SCAN", "starting_structure": "a measured one from the Crystallography Open Database"}, "values": {"host_band_gap_eV": 1.3, "stable_charges": [3, 1, 0, -1], "further_charges_may_be_stable": true, "transition_levels": [{"charges": "+3/+1", "above_valence_band_eV": 0.41, "below_conduction_band_eV": 0.89}, {"charges": "+1/0", "above_valence_band_eV": 0.6, "below_conduction_band_eV": 0.7}, {"charges": "0/-1", "above_valence_band_eV": 0.65, "below_conduction_band_eV": 0.65, "kind": "hole localised at the defect"}], "formation_energy_with_fermi_level_at_valence_band_top_eV": {"+3": 0.55, "+2": 1.06, "+1": 1.38, "0": 1.98, "-1": 2.63}, "formation_energy_with_fermi_level_in_mid_gap_eV": 1.98, "growth_for_these_energies": {"favours_the_defect": "most", "chemical_potentials_from_elements_at_0_K_eV": {"P": -0.24}, "in_equilibrium_with": ["solid LiP from the Materials Project"]}, "opposite_growth": {"chemical_potentials_from_elements_at_0_K_eV": {"P": -3.19}, "in_equilibrium_with": ["elemental Li"], "adds_to_formation_energy_eV": 2.96}, "unpaired_electrons": {"+3": 0, "+1": 0, "0": 1, "-1": 0}}, "ground_state": {"method": "r²SCAN", "program": "our DFT code", "energy_above_hull_meV_per_atom": 0, "magnetic_order": "none"}, "notes_on_the_results": {"notes": ["Charges from +3 to −3 were calculated, in a supercell of 64 atoms whose images lie 10.5 Å apart. There, at one mean-value k-point, away from Γ, VASP relaxed a range of defect structures with PBEsol, and then, with r²SCAN, the best at each charge that the defect held. A relaxation stops, often at its first step in the second functional, once it is predicted to gain under 4 meV more in the first or 8 meV in the second, and that gain is counted. One that runs out of steps may have up to 50 meV left. The size correction (after Kumagai and Oba) uses a static permittivity of 10.9 to 11.0 by axis.", "The level (+3/+1) takes more than one electron at once, but there the charge +2 lies 0.09 eV higher, so near that a negative U isn't shown. At the level (0/−1) the hole is localised on and around one P (one with 1 P neighbour). Its energy is taken from the orbital that it empties, in the distorted cell with that orbital filled, since r²SCAN would spread it out, and moves with the valence-band top from r²SCAN to HSE06. In our tests holes that spread this far over their neighbours came out 0.2 to 0.3 eV too deep in a cell of the usual size.", "At a charge of −1, it has 1 P at 2.15 Å and 6 Li at 2.43 to 2.58 Å, and one Li atom has moved 2.0 Å away from it. At a charge of +1, it has 8 Li at 2.27 to 2.71 Å and 2 P at 2.27 Å, and one Li atom has moved 1.1 Å away from it. At a charge of +3, it has 3 P at 2.24 to 2.27 Å and 5 Li at 2.63 to 2.72 Å, and one Li atom has moved 1.9 Å away from it. At a charge of 0 the defect has the localised hole. 28% of its orbital is on one P, with 33% in all on two more P nearby. The first P's bond to P, of 2.15 Å, shortens by 0.03 Å. Farther out, two Li at 2.85 to 2.88 Å move most, by 0.15 Å outwards.", "From its element at 0 K, whatever else that would form, it costs 0.24 eV less.", "The following capture's numbers are only for information, and aren't settled, since the carrier is loosely trapped, and in GaN such a one's emission came out 0.8 eV too low. At a charge of 0 the defect can capture an electron from the conduction-band bottom, which frees 0.65 eV. The atoms then move, by 1.3 amu^½ Å in mass-weighted distance, and give 0.33 eV to phonons, so the emission peaks at 0.32 eV. Of that relaxation, 0.14 eV is the correction for the cell's size, mostly for the ions' polarisation beyond it. The motion and its forces are only those within the cell. By the forces that set off that motion, the phonons' mean energy is 47 meV, and so the Huang–Rhys factor is 7.0. That makes the band 0.29 eV wide at half its height in the cold, and 0.34 eV at 300 K. The two states' parabolas cross 0.08 eV up, which is the classical barrier to capture without light. Any error in HSE06's gap passes into these energies.", "The search stops at a charge of +3, though the defect has more electrons to lose. So a level may be missing, and the formation energy too high where the Fermi level is low. Its structures include those of a second search, for the crystal's doping limits, which chooses its own starting structures and charges. That search found the best at a charge of +2. Each of those new best structures, as PBEsol had it, was also relaxed at the charges beside its own, which gave no clearly lower state in which the defect holds its charge. Such a structure was kept in place of the first search's only if r²SCAN put it over 0.05 eV lower, both with and without the size correction and the band edges' moves. As a check, the structure that traps the hole was relaxed in r²SCAN without it, at a charge of −1. It ended level with the state that is counted, or 0.01 eV above it with the size correction.", "With the Fermi level at the valence-band top, the formation energy is 6.56 eV at a charge of −2. By these runs that charge is never stable, and in a larger cell the defect may not keep it.", "The size correction reaches 2.1 eV, so the energy at a charge of +3 is less sure. The charge 0 is stable by only 0.02 eV, which is within this method's error, so it may not be stable at all. Only its likeliest places were calculated, so a lower one may have been missed. At a charge of −1 it has pushed one Li so far that it may have taken that atom's site, and left that atom as the interstitial. The two may then cost less apart. Only the nearest neighbours are listed, so longer bonds may be left out.", "The remaining notes are on the crystal's structure and ground state.", "Learned potentials relaxed some other structures of this formula and put them higher, and DFT didn't calculate them, so one may still be lower.", "At its size, the gap in r²SCAN is typically 20 to 40% too narrow, by our tests, and can be under half the real one."]}, "run_times": {"this_property": ["Our DFT code, r²SCAN single point (8 atoms, 108 k-points): 4 s on 4 vCPUs (Intel Xeon).", "Our DFT code, HSE06 single point with band energies (8 atoms, 196 k-points, bands at 2 k-points): 25 s on 16 vCPUs (Intel Xeon).", "Our DFT code, r²SCAN single point with band energies (8 atoms, 196 k-points, bands at 4 k-points): 6 s on 4 vCPUs (Intel Xeon).", "Our DFT code, r²SCAN DFPT Γ-point phonons, permittivity and Born charges with their ground state (8 atoms, 196 k-points, further k-points of its own for the field's response): 17 s on 16 vCPUs (Intel Xeon).", "pydefect, finite-size charge corrections, 44 runs: 2 to 3 s each on 4 vCPUs, summing to 96 s.", "A calculation may also rest on runs that weren't added for it.", "Its runs, timed or not, include those on the perfect crystal, and any on an element, but not those behind its hull of competing phases."]}}